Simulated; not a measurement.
{"formula": "Sr3Ag2In7", "space_group": "R-3m", "property": "electric field gradients and quadrupole couplings", "method": {"name": "r²SCAN", "program": "dft", "known_error": "In our tests on 74 crystals, 83 quadrupole couplings of various elements lay typically 10% from the measured ones, and within 25% four times in five, though small ones can be far off."}, "notes": ["The gradients are for atoms at rest. Vzz is the tensor's principal value of largest size. A coupling is the size of eQVzz/h, for the isotope's tabulated quadrupole moment Q (Stone, IAEA, INDC(NDS)-0833, 2021). A site's number counts its element's sites in the structure's order.", "Spin–orbit coupling is left out, which can move the gradients at and beside In. In our tests it moved some heavy elements' by next to nothing, and Bi's in Bi₂Se₃ by over half."], "caution": "Some of these results are doubtful; see the notes after them.", "values": {"sites": {"Sr1": {"Vzz_1e21_V_per_m2": 3.03, "asymmetry": 0.0, "isotope": "87Sr", "quadrupole_coupling_size_MHz": 22.4, "highest_NQR_line_MHz": 3.73}, "Sr2": {"Vzz_1e21_V_per_m2": null}, "Ag": {"Vzz_1e21_V_per_m2": -2.78, "asymmetry": 0.0}, "In1": {"Vzz_1e21_V_per_m2": 4.65, "asymmetry": 0.0, "Vzz_axis": "along c", "isotope": "115In", "quadrupole_coupling_size_MHz": 86.8, "highest_NQR_line_MHz": 14.5}, "In2": {"Vzz_1e21_V_per_m2": 5.69, "asymmetry": 0.63, "Vzz_axis": "at 61° to its shortest bond (to Ag)", "isotope": "115In", "quadrupole_coupling_size_MHz": 106, "highest_NQR_line_MHz": 17.1}}}, "structure": {"cell": {"a": 6.213, "c": 28.804}, "sites": [["Sr", "3a", 0, 0, 0], ["Sr", "6c", 0, 0, 0.1421], ["Ag", "6c", 0, 0, 0.3363], ["In", "3b", 0, 0, 0.5], ["In", "18h", 0.1626, 0.8374, 0.2543]], "relaxed_in": "r²SCAN", "starting_structure": "a calculated one from the Alexandria database"}, "ground_state": {"method": "r²SCAN", "program": "dft", "energy_above_hull_meV_per_atom": 58, "magnetic_order": "none"}, "notes_on_the_results": {"notes": ["In 10²¹ V/m², Vzz comes out as −0.18 (asymmetry 0.00) at Sr2. That isn't given as a value, since it changes much with the k-points.", "At In2, a coarser mesh of k-points changes the gradient by 8%.", "By Löwdin's projections, In1's p orbital along the axis of Vzz holds 0.59 electrons, and the two across it 0.73 each on average; In2's p orbital along the axis of Vzz holds 0.64 electrons, and the two across it 0.81 each on average. These counts move charge from anions to cations, so they compare only between sites with like neighbours, and to about 0.03 electron. In our tests an imbalance of under 0.2 electron followed the gradient poorly.", "At Sr1 and Ag, a coarser mesh of k-points may change the gradient by up to a quarter, or by 0.04 × 10²¹ V/m² where it is small."]}, "run_times": {"this_property": ["r²SCAN single point with electric field gradients (12 atoms, 700 k-points): 11 s on 16 vCPUs (AMD EPYC).", "r²SCAN single point with electric field gradients (12 atoms, 320 k-points): 24 s on 4 vCPUs (AMD EPYC).", "r²SCAN single point (12 atoms, 320 k-points): 33 s on 4 vCPUs (Intel Xeon).", "Together these used 6.7 vCPU-minutes."]}}